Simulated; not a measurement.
{"formula": "Ni5SiB", "space_group": "P4/mmm", "property": "optical response and colour of a metal", "method": {"name": "r²SCAN", "program": "dft", "known_error": "In our tests on 21 metals, its reflectance near 633 nm missed the measured one by 4 percentage points in the median, but by 19 to 28 in copper, TiN and AuAl₂, and in an earlier test by 38 in VN."}, "notes": ["The spectrum is that of independent particles, without local fields or spin–orbit coupling. The free electrons' damping isn't calculated, but taken as 0.1 eV. The transitions between bands are smeared by 0.1 eV, and their lifetimes, which would smooth peaks and dips, are left out.", "A reflectance is a flat surface's at normal incidence, and the colour is that of its mirror reflection in daylight. They and ε are means over polarisations. The film is free-standing and has that mean ε, and the sunlight is AM1.5G. The sphere is far smaller than the wavelength, and a value for a range is a mean over photon energy.", "These are the figures of the magnetic order that is given, and can change much with that order. The plasma energy and colour can be far off if the moments are false.", "The lowest plasmon is taken as the first energy at which ε₁ rises through zero with an ε₂ under 2, or under 5 if that zero is sharp. The strongest peak of energy loss can lie far higher. Over 8 eV ε₁ often grazes zero, so the plasmon can be many eV wide, and another zero could have counted. Its energy hasn't been tested against measurement."], "caution": "The crystal's structure or ground state is in some doubt; see the notes after the results.", "structure": {"cell": {"a": 3.43, "c": 5.902}, "sites": [["Ni", "1a", 0, 0, 0], ["Ni", "4i", 0, 0.5, 0.2968], ["Si", "1c", 0.5, 0.5, 0], ["B", "1b", 0, 0, 0.5]], "relaxed_in": "r²SCAN", "starting_structure": "a calculated one from the Alexandria database"}, "values": {"unscreened_plasma_energy_of_free_electrons_eV": 3.72, "least_unscreened_plasma_energy_over_polarisations_eV": 3.52, "polarisation_of_plasmon_and_onset": "along c", "lowest_plasmon_eV": 19.19, "interband_onset_eV": null, "reflectance_percent": {"450 nm": 58, "550 nm": 61, "633 nm": 61, "650 nm": 62}, "permittivity_at_633_nm": {"ε1": -4.7, "ε2": 25}, "interband_ε2": {"0.5 eV": 56, "0.75 eV": 47, "1 eV": 37, "1.25 eV": 42, "1.5 eV": 37, "2 eV": 24, "3 eV": 11, "5 eV": 7.0}, "plasmonic_quality_−ε1/ε2_at_633_nm": 0.19, "colour_CIELAB": {"L*": 82, "a*": -2, "b*": 3, "C*": 3}, "sunlight_absorbed_by_an_opaque_piece_percent": 38, "daylight_through_a_10_nm_film_percent": 18, "width_of_hyperbolic_range_eV": 0.0, "absorption_of_a_small_sphere_in_water_um2_per_um3": {"400 to 700 nm": 15, "700 to 1350 nm": 3.7}, "mean_interband_ε2_from_800_to_2500_nm": 42}, "ground_state": {"method": "r²SCAN", "program": "dft", "energy_above_hull_meV_per_atom": 30, "magnetic_order": "ferromagnetic", "kind_of_order_is_decided_in_this_method": false}, "notes_on_the_results": {"notes": ["The free electrons' plasma energy is 3.72 eV (3.5 across c and 4.1 along c). The plasmon is given for light polarised along c, where the crystal conducts best. That polarisation's ε₁ first rises through zero at 0.70 eV, but with an ε₂ of 39 that is too damped to count as a plasmon. The lowest zero that is sharp, or has little loss, is the plasmon at 19.19 eV.", "For light polarised along c, the ε₂ of the transitions between bands is already over 1 at 0.3 eV, the lowest energy that is looked at, so no onset is given. A clear window, in which it stays under 1 just above the plasmon, is looked for only where the plasmon lies under 5 eV.", "At 633 nm, depending on the polarisation, it reflects 59% across c and 64% along c, a contrast of 5 points.", "The absorption of a small sphere of it in water has no strong, clear peak between 0.5 and 5 eV, but rises to 61 μm² per μm³ by 5 eV. The sphere's plasmon needs ε₁ near −3.5 and a small ε₂.", "From 3.95 eV to 5.44 eV, ε₁ is negative for one polarisation and positive for another, and that is the widest of several such stretches. But to count as hyperbolic it has to be larger in size than ε₂ in both, and no such range is 0.05 eV wide. Within that stretch it comes nearest at 4.32 eV, where ε is 1.0 + 7.8i across c and −2.7 + 8.4i along c.", "The remaining notes are on the crystal's structure and ground state.", "The magnetic order is undecided, since the lowest states are too close to rank with confidence. DFT often gives a metal weak moments that the real one lacks, so this one's may not be real."]}, "run_times": {"this_property": ["r²SCAN single point with independent-particle optics (7 atoms, 1,176 k-points, 294-point k-mesh for the optics, 100 bands, k·p interpolation between the k-points, spin-polarised): 97 s on 4 vCPUs (AMD EPYC)."]}}